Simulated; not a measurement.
{"formula": "Cs2BaCu2H6", "space_group": "C2/m", "property": "effective masses", "method": {"name": "r²SCAN without spin–orbit coupling or phonons, as the bare bands' conductivity masses, averaged over each edge's carriers at 300 K", "program": "The DFT code and BoltzTraP2 26.3.1", "known_error": "In our tests against HSE06 with spin–orbit coupling, r²SCAN's mean masses were 8% off for the electrons of 12 semiconductors and 13% off for the holes of nine, which were mostly too light."}, "notes": ["A carrier's mass is the harmonic mean over directions.", "The distance to the next band is the least at one k-point, among the states within 0.1 eV of the edge.", "Coordinates of k are in the reciprocal axes of the conventional cell.", "The remaining notes are on the crystal's structure and ground state.", "The gap in r²SCAN is typically 20 to 30% too narrow, by our tests."], "caution": "Some of these results are doubtful; see the notes after them.", "structure": {"cell": {"a": 10.748, "b": 5.929, "c": 7.868, "beta": 113.59}, "sites": [["Cs", "4i", 0.1981, 0, 0.6422], ["Ba", "2a", 0, 0, 0], ["Cu", "4i", 0.4373, 0, 0.231], ["H", "4i", 0.2756, 0, 0.1537], ["H", "8j", 0.0229, 0.2703, 0.2752]], "relaxed_in": "r²SCAN", "starting_structure": "a calculated one from the Alexandria database"}, "values": {"electron_mass_mₑ": 0.85, "electron_masses_by_direction_mₑ": {"at 9° from c": 0.5, "along b": 0.72, "at 9° from the normal to the bc plane": 6.4}, "electron_density_of_states_mass_mₑ": 1.7, "effective_density_of_conduction_states_at_300_K_per_cm3": 5.5e+19, "conduction_bottom_at": "near k = (0.68, 0, 0.06)", "distance_to_the_next_conduction_band_eV": 1.06, "hole_mass_mₑ": 2.7, "hole_masses_by_direction_mₑ": {"along b": 1.2, "at 18° from the normal to the ab plane": 6.1, "at 18° from a": 8.5}, "hole_density_of_states_mass_mₑ": 4.6, "effective_density_of_valence_states_at_300_K_per_cm3": 2.5e+20, "valence_top_at": "zone-boundary point k = (1, 0, 0)", "distance_to_the_next_valence_band_eV": 0.05}, "ground_state": {"method": "r²SCAN", "program": "dft", "energy_above_hull_meV_per_atom": 101, "magnetic_order": "none"}, "notes_on_the_results": {"notes": ["The valence band comes within 0.02 eV of its top at a point near k = (0.68, 0, 0.06) too.", "HSE06 puts a band edge in another valley, so the masses may differ from these."]}, "run_times": {"this_property": ["r²SCAN single point with band energies, 2 runs (11 atoms, 48 k-points): 8 s (bands at 2 k-points) and 13 s (bands at 72 k-points) on 4 vCPUs (Intel Xeon).", "r²SCAN single point with band energies, 4 runs (11 atoms, 48 k-points): from 8 s (bands at 249 k-points) to 10 s (bands at 320 k-points) on 16 vCPUs (Intel Xeon), summing to 36 s.", "BoltzTraP2, band interpolation and Boltzmann transport (11 atoms, 5 bands, 568 irreducible k-points): 11 s on 4 vCPUs (AMD EPYC).", "Together these used 12 vCPU-minutes."]}}